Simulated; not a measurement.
{"formula": "Cs2O", "space_group": "R-3m", "property": "spin–orbit splittings at the band edges", "method": {"name": "r²SCAN with spin–orbit coupling", "program": "dft", "known_error": "In our tests on 11 semiconductors with no atom heavier than tellurium, r²SCAN's split-off energies were typically 5% under the measured ones (in Carrier and Wei, arXiv:cond-mat/0403409), while its gaps are usually too narrow, and its spin splittings have had only one test against measurement (Sakano et al., arXiv:1205.3005)."}, "notes": ["The bands, and so the gap, were made self-consistent with spin–orbit coupling, with no atom moved.", "The crystal has an inversion, which with time reversal keeps every level twofold, so no band's spins are split.", "Coordinates of k are in the reciprocal axes of the conventional cell.", "The remaining notes are on the crystal's structure and ground state.", "The gap in r²SCAN+rVV10 is typically 20 to 30% too narrow, by our tests."], "values": {"r²SCAN_gap_without_the_coupling_eV": 1.66, "r²SCAN_gap_with_the_coupling_eV": 1.65, "valence_top_at": "near k = (0.5, 0, 0.5)", "conduction_bottom_at": "Γ", "valence_spin_splitting_meV": 0, "valence_spin_splitting_coefficient_α_eV_Å": 0, "conduction_spin_splitting_meV": 0, "conduction_spin_splitting_coefficient_α_eV_Å": 0}, "measured": ["The measured band gap is 1.65 eV, an indirect gap, at 4.2 K, by optical absorption, taken here to be of the form with space group R-3m (Gemming et al., Journal of Solid State Chemistry, 2005).", "A measured gap includes the effects of vibrations and of spin–orbit coupling, which usually narrow it, and an optical one is lower again by the exciton's binding. Where the gap is indirect, a value that isn't said to be direct or indirect may be the lowest direct gap.", "Measured: band gap 2.0 eV (approximate).", "Measured: band gap 2.0 eV.", "Measured: band gap 2.0 eV (n-type)."], "structure": {"cell": {"a": 4.132, "c": 19.421}, "sites": [["Cs", "6c", 0, 0, 0.2553], ["O", "3a", 0, 0, 0]], "relaxed_in": "r²SCAN+rVV10", "starting_structure": "a measured one from the Crystallography Open Database"}, "ground_state": {"method": "r²SCAN+rVV10", "program": "dft", "energy_above_hull_meV_per_atom": 0, "magnetic_order": "none"}, "notes_on_the_results": {"notes": ["Without the coupling, neither edge is a threefold level that lies clear of the other bands, so no split-off energy is given."]}, "run_times": {"this_property": ["r²SCAN single point, 2 runs (3 atoms): 4 s (108 k-points) and 6 s (500 k-points) on 4 vCPUs (AMD EPYC).", "r²SCAN single point with band energies, 3 runs (3 atoms, 108 k-points): from 4 s (bands at 11 k-points) to 5 s (bands at 19 k-points) on 4 vCPUs (AMD EPYC), summing to 14 s.", "r²SCAN+SOC single point with band energies (3 atoms, 108 k-points, with a search for the band edges over many further k-points): 9 s on 4 vCPUs (AMD EPYC).", "Together these used 2.2 vCPU-minutes."]}}